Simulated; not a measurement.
{"formula": "Ca2Mg3Zn4", "space_group": "C2/m", "property": "relaxed structure and formation energy", "method": {"name": "r²SCAN", "program": "dft", "known_error": "On alloys and other crystals with few anions or none in our tests, it missed measured formation enthalpies by 0.05 eV per atom and volumes by 1.5% on average. Its competing phases and elements may have used any of our builds. Put on one zero, their energies agreed within 0.13 meV per atom in nine of ten, but about one magnetic run in fifty ended in another state."}, "notes": ["A learned potential took the relaxation's first steps, and DFT finished it. No distortion of lower symmetry was looked for, except any that an order of spins or orbitals brings, so the crystal may be unstable against one.", "The hull is built from a list of measured and predicted phases of these elements, in the same method. Most of those were relaxed by a learned potential and then loosely by DFT, which in a few left the potential's cell as it was.", "The states at the Fermi level are averaged over about 0.1 eV.", "A label such as Mg1 counts that element's sites, in the structure's order.", "The formation energy is relative to fcc Ca, hcp Mg and hcp Zn.", "Our list of phases has no other structure of this formula, so none was compared."], "structure": {"cell": {"a": 15.922, "b": 4.409, "c": 5.764, "beta": 102.27}, "sites": [["Ca", "4i", 0.3343, 0, 0.9331], ["Mg", "2a", 0, 0, 0], ["Mg", "4i", 0.1059, 0, 0.5569], ["Zn", "4i", 0.2657, 0, 0.3979], ["Zn", "4i", 0.492, 0, 0.7053]], "relaxed_in": "r²SCAN", "before_relaxation": {"source": "a calculated one from the Alexandria database", "space_group": "C2/m", "cell": {"a": 16.268, "b": 4.256, "c": 5.998, "beta": 101.36}, "sites": [["Ca", "4i", 0.3351, 0, 0.9275], ["Mg", "2a", 0, 0, 0], ["Mg", "4i", 0.1063, 0, 0.561], ["Zn", "4i", 0.2684, 0, 0.3907], ["Zn", "4i", 0.495, 0, 0.705]]}}, "values": {"formation_energy_eV_per_atom": -0.139, "energy_above_hull_meV_per_atom": 79, "cohesive_energy_eV_per_atom": 1.83, "band_gap_eV": 0.0, "states_at_fermi_level_per_eV_per_atom": 0.49, "unenhanced_sommerfeld_coefficient_mJ_per_K2_per_mol_of_atoms": 1.16, "density_g_per_cm3": 3.48, "volume_Å3_per_atom": 21.97, "magnetic_order": "none", "dimensions_of_bonding": 3, "is_polar": false, "nearest_neighbours_Å": {"Zn–Zn": 2.43, "Mg–Zn": 2.77, "Ca–Zn": 3.05}, "neighbours": {"Ca": "6 Zn at 3.05 to 3.12 Å, 4 Mg (2 at 3.40 and 2 at 3.64 Å) and 2 Ca at 3.68 Å", "Mg1": "4 Zn at 2.77 Å, 4 Mg (2 at 3.29 and 2 at 3.35 Å) and 4 Ca at 3.40 Å [distorted icosahedron]", "Mg2": "7 Zn at 2.88 to 3.09 Å, 3 Mg (1 at 3.29, 1 at 3.30 and 1 at 3.35 Å) and 2 Ca at 3.64 Å", "Zn1": "2 Zn at 2.60 Å (116° apart), 3 Mg (1 at 2.88 and 2 at 2.98 Å) and 4 Ca (1 at 3.05, 1 at 3.10 and 2 at 3.12 Å)", "Zn2": "1 Zn at 2.43 Å, 6 Mg (2 at 2.77, 2 at 2.93 and 2 at 3.09 Å) and 2 Ca at 3.07 and 3.09 Å"}, "lowest_mixture_of_other_formulas": [{"formula": "CaMg2Zn", "space_group": "Cmcm", "share_of_atoms": 0.571, "formation_energy_eV_per_atom": -0.175, "structure_is_from": "OQMD"}, {"formula": "CaMgZn5", "space_group": "Pnma", "share_of_atoms": 0.333, "formation_energy_eV_per_atom": -0.263, "structure_is_from": "Alexandria"}, {"formula": "CaZn2", "space_group": "Imma", "share_of_atoms": 0.095, "formation_energy_eV_per_atom": -0.318, "structure_is_from": "the Materials Project"}], "energy_above_that_mixture_meV_per_atom": 79}, "notes_on_the_results": {"notes": ["No lower state came from starting with parallel spins."]}, "run_times": {"relaxation_and_ground_state": ["The learned potential PET-MAD, first guess at the structure, which DFT may not use (9 atoms): 10 s on 4 vCPUs (AMD EPYC).", "r²SCAN single point, 2 runs (9 atoms): 13 s (196 k-points, light settings) and 20 s (48 k-points, spin-polarised) on 4 vCPUs (Intel Xeon).", "r²SCAN single point, 3 runs (9 atoms): from 14 s to 22 s (both of those: 196 k-points, spin-polarised, light settings) on 16 vCPUs (Intel Xeon), summing to 52 s.", "r²SCAN relaxation, 2 runs (9 atoms, 5 steps): 15 s (200 k-points) and 23 s (540 k-points) on 16 vCPUs (Intel Xeon).", "r²SCAN single point with band energies (9 atoms, 240 k-points, bands at 314 k-points): 7 s on 16 vCPUs (AMD EPYC).", "Together these used 29 vCPU-minutes."]}}